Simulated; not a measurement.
{"material": "amorphous Hf₀.₇Nb₀.₃O₂.₁₅ on GaN", "family": "amorphous insulators on GaN and silicon carbide", "design": {"channel": "GaN", "host": "Hf", "guest": "Nb", "share": 0.3, "nitrogen": 0}, "what": "one periodic stack of amorphous Hf₀.₇Nb₀.₃O₂.₁₅ and GaN(0001), with two interfaces", "formula": "Ga120Hf23Nb10H18N120O80", "method": "Quenched from the melt with the learned potential PET-MAD, and partly relaxed in r²SCAN with the channel's inner planes held. The barriers use this stack's line-up, HSE06 edges for the channel, and dielectric-dependent PBE0 edges for the vibrating glass. The channel is two mirrored halves, whose backs are capped with hydrogen and face each other across a gap.", "check_against_measurements": {"summary": "Barriers for holes were compared with 18 photoemission values from three groups, mostly of simple oxides on GaN. A change of insulator within one group's values was 0.63 eV off, against 1.03 eV for predicting no change, but among the metal oxides alone it was hardly better than predicting no change. Barriers for electrons failed the same check (1.6 eV off, no better than no change), and oxynitrides, the interface's own dipole and the other properties are unchecked.", "properties": {"barrier for holes": {"bar": "missed, with an error in a change of 0.63 eV, where 0.5 was allowed and predicting no change gives 1.03", "least_change_taken_as_resolved": "0.65 eV"}}, "failed": {"barrier for electrons": "an error in a change of 1.63 eV, against a bar of 0.50 and 1.60 for predicting no change"}}, "known_limit": "Against 12 measured cases on GaN and SiC, ten of this method's conduction edges were within about 0.8 eV, as often high as low. MgO's was about 3 eV too low, and that of an oxide of Al and Ti 1.5 eV too high. So a change in the barrier for electrons between insulators was no better than predicting none.", "caveats": ["By our own rule, a cell is partly crystallised if its cations' strongest Bragg peak is over half a perfect crystal's. Glassy ones have 0.15 to 0.4 of it, and some lie between.", "The hybrid's gaps of these glasses can miss those of real films by about 2 eV either way. Silica's is 9.9 eV against a measured 8.9 (Afanas'ev and Stesmans, 2000), and MgO's barriers on GaN are 2.3 eV for holes and 0.1 for electrons, against a measured 1.2 and 2.8 (Supardan and colleagues, 2019)."], "against_photoemission": "This very pair wasn't compared. In the check's HfO₂ on GaN, the barrier for holes is 0.31 eV above the median of 2 series of measurements (whose values span 1.3 eV). This design may miss by another amount.", "quench_ps": 14.1, "partly_crystallised": false, "strongest_bragg_peak_of_the_cations": 0.353, "barriers_ev": {"electrons": 1.223, "holes": 1.198}, "r2scan_gap_at_one_k_point_ev": 2.378, "largest_force_left_ev_angstrom": 0.074, "structure_from_learned_potential": {"lattice_angstrom": [[9.567, 5.524, 0.0], [-9.567, 5.524, 0.0], [0.0, 0.0, 46.647]], "sites_fractional": [["Ga", 0.998, 0.4956, 0.6004], ["Ga", 0.1683, 0.837, 0.604], ["Ga", 0.9955, 0.0004, 0.6022], ["Ga", 0.1661, 0.3361, 0.601], ["Ga", 0.3334, 0.6727, 0.6033], ["Ga", 0.3352, 0.1692, 0.6035], ["Ga", 0.4934, 0.5016, 0.6044], ["Ga", 0.6643, 0.8336, 0.5971], ["Ga", 0.5002, 0.0011, 0.5998], ["Ga", 0.6606, 0.3316, 0.6011], ["Ga", 0.8358, 0.6695, 0.6], ["Ga", 0.8307, 0.1651, 0.5991], ["N", 0.1623, 0.6676, 0.5891], ["N", 0.3311, 0.0013, 0.5881], ["N", 0.1657, 0.1677, 0.5894], ["N", 0.33, 0.5045, 0.5882], ["N", 0.4969, 0.8334, 0.5862], ["N", 0.4978, 0.3382, 0.5881], ["N", 0.6643, 0.6632, 0.5883], ["N", 0.8332, 0.0008, 0.5862], ["N", 0.6664, 0.1692, 0.5871], ["N", 0.8313, 0.4982, 0.5878], ["N", 0.0031, 0.8373, 0.588], ["N", 0.9992, 0.3315, 0.5867], ["Ga", 0.1666, 0.6676, 0.5467], ["Ga", 0.3322, 0.0001, 0.5463], ["Ga", 0.1669, 0.1666, 0.5467], ["Ga", 0.3334, 0.5012, 0.5464], ["Ga", 0.4985, 0.8329, 0.5451], ["Ga", 0.4993, 0.3342, 0.5464], ["Ga", 0.6657, 0.6646, 0.546], ["Ga", 0.8343, 0.0004, 0.5449], ["Ga", 0.6665, 0.1672, 0.5454], ["Ga", 0.833, 0.4993, 0.5459], ["Ga", 0.0015, 0.8343, 0.5462], ["Ga", 0.0005, 0.3334, 0.5453], ["N", 0.0, 0.5, 0.5321], ["N", 0.1667, 0.8333, 0.5321], ["N", 0.0, 0.0, 0.5321], ["N", 0.1667, 0.3333, 0.5321], ["N", 0.3333, 0.6667, 0.5321], ["N", 0.3333, 0.1667, 0.5321], ["N", 0.5, 0.5, 0.5321], ["N", 0.6667, 0.8333, 0.5321], ["N", 0.5, 0.0, 0.5321], ["N", 0.6667, 0.3333, 0.5321], ["N", 0.8333, 0.6667, 0.5321], ["N", 0.8333, 0.1667, 0.5321], ["Ga", 0.0, 0.5, 0.4901], ["Ga", 0.1667, 0.8333, 0.4901], ["Ga", 0.0, 0.0, 0.4901], ["Ga", 0.1667, 0.3333, 0.4901], ["Ga", 0.3333, 0.6667, 0.4901], ["Ga", 0.3333, 0.1667, 0.4901], ["Ga", 0.5, 0.5, 0.4901], ["Ga", 0.6667, 0.8333, 0.4901], ["Ga", 0.5, 0.0, 0.4901], ["Ga", 0.6667, 0.3333, 0.4901], ["Ga", 0.8333, 0.6667, 0.4901], ["Ga", 0.8333, 0.1667, 0.4901], ["N", 0.1667, 0.6667, 0.4764], ["N", 0.3333, 1.0, 0.4764], ["N", 0.1667, 0.1667, 0.4764], ["N", 0.3333, 0.5, 0.4764], ["N", 0.5, 0.8333, 0.4764], ["N", 0.5, 0.3333, 0.4764], ["N", 0.6667, 0.6667, 0.4764], ["N", 0.8333, 1.0, 0.4764], ["N", 0.6667, 0.1667, 0.4764], ["N", 0.8333, 0.5, 0.4764], ["N", 0.0, 0.8333, 0.4764], ["N", 1.0, 0.3333, 0.4764], ["Ga", 0.1667, 0.6667, 0.4345], ["Ga", 0.3333, 1.0, 0.4345], ["Ga", 0.1667, 0.1667, 0.4345], ["Ga", 0.3333, 0.5, 0.4345], ["Ga", 0.5, 0.8333, 0.4345], ["Ga", 0.5, 0.3333, 0.4345], ["Ga", 0.6667, 0.6667, 0.4345], ["Ga", 0.8333, 1.0, 0.4345], ["Ga", 0.6667, 0.1667, 0.4345], ["Ga", 0.8333, 0.5, 0.4345], ["Ga", 0.0, 0.8333, 0.4345], ["Ga", 1.0, 0.3333, 0.4345], ["N", 0.0, 0.5, 0.4207], ["N", 0.1667, 0.8333, 0.4207], ["N", 0.0, 0.0, 0.4207], ["N", 0.1667, 0.3333, 0.4207], ["N", 0.3333, 0.6667, 0.4207], ["N", 0.3333, 0.1667, 0.4207], ["N", 0.5, 0.5, 0.4207], ["N", 0.6667, 0.8333, 0.4207], ["N", 0.5, 0.0, 0.4207], ["N", 0.6667, 0.3333, 0.4207], ["N", 0.8333, 0.6667, 0.4207], ["N", 0.8333, 0.1667, 0.4207], ["Ga", 0.0, 0.5, 0.3788], ["Ga", 0.1667, 0.8333, 0.3788], ["Ga", 0.0, 0.0, 0.3788], ["Ga", 0.1667, 0.3333, 0.3788], ["Ga", 0.3333, 0.6667, 0.3788], ["Ga", 0.3333, 0.1667, 0.3788], ["Ga", 0.5, 0.5, 0.3788], ["Ga", 0.6667, 0.8333, 0.3788], ["Ga", 0.5, 0.0, 0.3788], ["Ga", 0.6667, 0.3333, 0.3788], ["Ga", 0.8333, 0.6667, 0.3788], ["Ga", 0.8333, 0.1667, 0.3788], ["N", 0.1667, 0.6667, 0.3651], ["N", 0.3333, 1.0, 0.3651], ["N", 0.1667, 0.1667, 0.3651], ["N", 0.3333, 0.5, 0.3651], ["N", 0.5, 0.8333, 0.3651], ["N", 0.5, 0.3333, 0.3651], ["N", 0.6667, 0.6667, 0.3651], ["N", 0.8333, 1.0, 0.3651], ["N", 0.6667, 0.1667, 0.3651], ["N", 0.8333, 0.5, 0.3651], ["N", 0.0, 0.8333, 0.3651], ["N", 1.0, 0.3333, 0.3651], ["H", 0.3333, 1.0, 0.3432], ["H", 0.1667, 0.1667, 0.3432], ["H", 0.3333, 0.5, 0.3432], ["H", 0.5, 0.8333, 0.3432], ["H", 0.6667, 0.6667, 0.3432], ["H", 0.6667, 0.1667, 0.3432], ["H", 0.8333, 0.5, 0.3432], ["H", 0.0, 0.8333, 0.3432], ["H", 1.0, 0.3333, 0.3432], ["Ga", 0.9986, 0.4977, 0.0002], ["Ga", 0.1663, 0.8339, 0.9998], ["Ga", 0.0017, 0.999, 0.0009], ["Ga", 0.162, 0.3264, 0.9993], ["Ga", 0.3273, 0.6688, 0.0019], ["Ga", 0.3362, 0.168, 0.9991], ["Ga", 0.4975, 0.5012, 0.0013], ["Ga", 0.6636, 0.8336, 0.0023], ["Ga", 0.4975, 0.0, 0.9987], ["Ga", 0.6712, 0.3343, 0.9998], ["Ga", 0.8262, 0.6619, 1.0], ["Ga", 0.8315, 0.1659, 0.0011], ["N", 0.1617, 0.6665, 0.0144], ["N", 0.3324, 0.0013, 0.0137], ["N", 0.1689, 0.1644, 0.0142], ["N", 0.3272, 0.4984, 0.0133], ["N", 0.4967, 0.8351, 0.0145], ["N", 0.5034, 0.3365, 0.0133], ["N", 0.6635, 0.6664, 0.0146], ["N", 0.8328, 0.9989, 0.0139], ["N", 0.6649, 0.1641, 0.0138], ["N", 0.8332, 0.5011, 0.0141], ["N", 0.9956, 0.8285, 0.0126], ["N", 0.9995, 0.3297, 0.0142], ["Ga", 0.1656, 0.6667, 0.0559], ["Ga", 0.3336, 0.0006, 0.0553], ["Ga", 0.1677, 0.1667, 0.0556], ["Ga", 0.3321, 0.4994, 0.0555], ["Ga", 0.4995, 0.8344, 0.056], ["Ga", 0.5006, 0.3334, 0.0553], ["Ga", 0.6665, 0.6664, 0.0561], ["Ga", 0.8336, 0.0003, 0.0558], ["Ga", 0.6661, 0.166, 0.0555], ["Ga", 0.8333, 0.5, 0.0556], ["Ga", 0.9995, 0.8323, 0.0552], ["Ga", 0.0004, 0.3329, 0.0557], ["N", 0.0, 0.5, 0.0694], ["N", 0.1667, 0.8333, 0.0694], ["N", 0.0, 0.0, 0.0694], ["N", 0.1667, 0.3333, 0.0694], ["N", 0.3333, 0.6667, 0.0694], ["N", 0.3333, 0.1667, 0.0694], ["N", 0.5, 0.5, 0.0694], ["N", 0.6667, 0.8333, 0.0694], ["N", 0.5, 0.0, 0.0694], ["N", 0.6667, 0.3333, 0.0694], ["N", 0.8333, 0.6667, 0.0694], ["N", 0.8333, 0.1667, 0.0694], ["Ga", 0.0, 0.5, 0.1114], ["Ga", 0.1667, 0.8333, 0.1114], ["Ga", 0.0, 0.0, 0.1114], ["Ga", 0.1667, 0.3333, 0.1114], ["Ga", 0.3333, 0.6667, 0.1114], ["Ga", 0.3333, 0.1667, 0.1114], ["Ga", 0.5, 0.5, 0.1114], ["Ga", 0.6667, 0.8333, 0.1114], ["Ga", 0.5, 0.0, 0.1114], ["Ga", 0.6667, 0.3333, 0.1114], ["Ga", 0.8333, 0.6667, 0.1114], ["Ga", 0.8333, 0.1667, 0.1114], ["N", 0.1667, 0.6667, 0.1251], ["N", 0.3333, 1.0, 0.1251], ["N", 0.1667, 0.1667, 0.1251], ["N", 0.3333, 0.5, 0.1251], ["N", 0.5, 0.8333, 0.1251], ["N", 0.5, 0.3333, 0.1251], ["N", 0.6667, 0.6667, 0.1251], ["N", 0.8333, 1.0, 0.1251], ["N", 0.6667, 0.1667, 0.1251], ["N", 0.8333, 0.5, 0.1251], ["N", 0.0, 0.8333, 0.1251], ["N", 1.0, 0.3333, 0.1251], ["Ga", 0.1667, 0.6667, 0.167], ["Ga", 0.3333, 1.0, 0.167], ["Ga", 0.1667, 0.1667, 0.167], ["Ga", 0.3333, 0.5, 0.167], ["Ga", 0.5, 0.8333, 0.167], ["Ga", 0.5, 0.3333, 0.167], ["Ga", 0.6667, 0.6667, 0.167], ["Ga", 0.8333, 1.0, 0.167], ["Ga", 0.6667, 0.1667, 0.167], ["Ga", 0.8333, 0.5, 0.167], ["Ga", 0.0, 0.8333, 0.167], ["Ga", 1.0, 0.3333, 0.167], ["N", 0.0, 0.5, 0.1808], ["N", 0.1667, 0.8333, 0.1808], ["N", 0.0, 0.0, 0.1808], ["N", 0.1667, 0.3333, 0.1808], ["N", 0.3333, 0.6667, 0.1808], ["N", 0.3333, 0.1667, 0.1808], ["N", 0.5, 0.5, 0.1808], ["N", 0.6667, 0.8333, 0.1808], ["N", 0.5, 0.0, 0.1808], ["N", 0.6667, 0.3333, 0.1808], ["N", 0.8333, 0.6667, 0.1808], ["N", 0.8333, 0.1667, 0.1808], ["Ga", 0.0, 0.5, 0.2227], ["Ga", 0.1667, 0.8333, 0.2227], ["Ga", 0.0, 0.0, 0.2227], ["Ga", 0.1667, 0.3333, 0.2227], ["Ga", 0.3333, 0.6667, 0.2227], ["Ga", 0.3333, 0.1667, 0.2227], ["Ga", 0.5, 0.5, 0.2227], ["Ga", 0.6667, 0.8333, 0.2227], ["Ga", 0.5, 0.0, 0.2227], ["Ga", 0.6667, 0.3333, 0.2227], ["Ga", 0.8333, 0.6667, 0.2227], ["Ga", 0.8333, 0.1667, 0.2227], ["N", 0.1667, 0.6667, 0.2364], ["N", 0.3333, 1.0, 0.2364], ["N", 0.1667, 0.1667, 0.2364], ["N", 0.3333, 0.5, 0.2364], ["N", 0.5, 0.8333, 0.2364], ["N", 0.5, 0.3333, 0.2364], ["N", 0.6667, 0.6667, 0.2364], ["N", 0.8333, 1.0, 0.2364], ["N", 0.6667, 0.1667, 0.2364], ["N", 0.8333, 0.5, 0.2364], ["N", 0.0, 0.8333, 0.2364], ["N", 1.0, 0.3333, 0.2364], ["H", 0.3333, 1.0, 0.2583], ["H", 0.1667, 0.1667, 0.2583], ["H", 0.3333, 0.5, 0.2583], ["H", 0.5, 0.8333, 0.2583], ["H", 0.6667, 0.6667, 0.2583], ["H", 0.6667, 0.1667, 0.2583], ["H", 0.8333, 0.5, 0.2583], ["H", 0.0, 0.8333, 0.2583], ["H", 1.0, 0.3333, 0.2583], ["O", 0.091, 0.6582, 0.8085], ["Hf", 0.0524, 0.1707, 0.8257], ["O", 0.8198, 0.4965, 0.915], ["O", 0.6667, 0.7885, 0.7787], ["Nb", 0.4781, 0.6853, 0.9423], ["O", 0.8418, 0.7141, 0.9008], ["O", 0.4687, 0.5001, 0.8635], ["Hf", 0.9892, 0.135, 0.7231], ["O", 0.5052, 0.0136, 0.6385], ["O", 0.4958, 0.8924, 0.7443], ["O", 0.0064, 0.3054, 0.8045], ["O", 0.2187, 0.8215, 0.71], ["Hf", 0.8935, 0.9006, 0.7788], ["O", 0.1894, 0.8485, 0.9606], ["Nb", 0.1613, 0.4459, 0.8895], ["O", 0.026, 0.546, 0.743], ["O", 0.9198, 0.2439, 0.7458], ["Hf", 0.7532, 0.6368, 0.7147], ["O", 0.2627, 0.2587, 0.8961], ["O", 0.9257, 0.4077, 0.6915], ["O", 0.8638, 0.4178, 0.7928], ["O", 0.6952, 0.205, 0.9122], ["Hf", 0.1072, 0.8515, 0.8181], ["Nb", 0.3863, 0.3105, 0.8645], ["O", 0.486, 0.2067, 0.8603], ["O", 0.1054, 0.2929, 0.6942], ["O", 0.0379, 0.4985, 0.9027], ["Hf", 0.8123, 0.3486, 0.7316], ["O", 0.6619, 0.3428, 0.6412], ["O", 0.9161, 0.5107, 0.8553], ["O", 0.3321, 0.7154, 0.641], ["Hf", 0.8735, 0.3515, 0.9316], ["O", 0.4177, 0.0603, 0.6891], ["O", 0.121, 0.8326, 0.7717], ["O", 0.962, 0.0659, 0.859], ["Nb", 0.6156, 0.8183, 0.7438], ["O", 0.3733, 0.2039, 0.96], ["O", 0.9983, 0.0036, 0.9615], ["O", 0.6477, 0.2465, 0.7059], ["O", 0.6697, 0.1867, 0.7574], ["Hf", 0.8631, 0.8756, 0.8739], ["O", 0.2577, 0.5747, 0.6935], ["O", 0.8503, 0.9678, 0.9112], ["O", 0.2841, 0.6043, 0.8676], ["O", 0.2624, 0.2522, 0.8347], ["O", 0.9683, 0.9756, 0.6414], ["Hf", 0.9757, 0.645, 0.8871], ["Hf", 0.3775, 0.8799, 0.6647], ["O", 0.8384, 0.158, 0.9601], ["Hf", 0.3127, 0.443, 0.6731], ["O", 0.4517, 0.5076, 0.6423], ["Hf", 0.5381, 0.1838, 0.9343], ["Hf", 0.4948, 0.7132, 0.8753], ["O", 0.7993, 0.957, 0.7364], ["O", 0.8442, 0.1554, 0.6391], ["O", 0.4482, 0.7913, 0.9128], ["O", 0.3329, 0.6984, 0.962], ["Nb", 0.7356, 0.9259, 0.6699], ["O", 0.6804, 0.7943, 0.8572], ["Hf", 0.1591, 0.9459, 0.7358], ["Hf", 0.0144, 0.8609, 0.6662], ["O", 0.7985, 0.806, 0.6849], ["Nb", 0.9462, 0.1048, 0.9378], ["O", 0.9695, 0.4487, 0.6402], ["Hf", 0.1123, 0.6167, 0.7061], ["Hf", 0.5044, 0.0706, 0.729], ["O", 0.1595, 0.2831, 0.9604], ["Hf", 0.8066, 0.1962, 0.7882], ["Nb", 0.6974, 0.5656, 0.9255], ["O", 0.4847, 0.0081, 0.9593], ["O", 0.0609, 0.0547, 0.7532], ["O", 0.4975, 0.9012, 0.8602], ["O", 0.5854, 0.657, 0.724], ["O", 0.8603, 0.1115, 0.6884], ["O", 0.0758, 0.9904, 0.7], ["O", 0.3103, 0.4994, 0.9185], ["O", 0.8908, 0.7371, 0.8012], ["O", 0.6643, 0.8461, 0.6361], ["Hf", 0.9387, 0.6271, 0.7726], ["O", 0.3192, 0.9618, 0.8255], ["O", 0.9509, 0.6641, 0.691], ["O", 0.9901, 0.4705, 0.9625], ["O", 0.59, 0.6604, 0.911], ["O", 0.6444, 0.1239, 0.8178], ["O", 0.0618, 0.002, 0.8087], ["O", 0.6754, 0.4804, 0.6864], ["O", 0.5698, 0.8913, 0.687], ["Nb", 0.4927, 0.0474, 0.843], ["O", 0.1667, 0.7623, 0.9045], ["O", 0.8745, 0.6725, 0.6391], ["O", 0.6297, 0.8098, 0.9631], ["O", 0.8603, 0.0502, 0.7975], ["O", 0.1477, 0.3457, 0.642], ["O", 0.6929, 0.3193, 0.9612], ["O", 0.3875, 0.339, 0.6928], ["O", 0.5343, 0.3774, 0.9185], ["O", 0.0098, 0.2701, 0.9148], ["O", 0.3734, 0.0241, 0.9122], ["Hf", 0.4945, 0.2617, 0.6733], ["O", 0.1805, 0.8601, 0.6456], ["Nb", 0.3065, 0.8572, 0.9313], ["Nb", 0.9764, 0.2916, 0.664], ["Hf", 0.0095, 0.4713, 0.825], ["O", 0.7696, 0.5002, 0.744], ["O", 0.4711, 0.5129, 0.961], ["O", 0.0111, 0.8122, 0.858], ["O", 0.7658, 0.6264, 0.9613], ["Hf", 0.8314, 0.5008, 0.6608], ["O", 0.3514, 0.0822, 0.7457], ["Hf", 0.3304, 0.335, 0.937], ["O", 0.0813, 0.3533, 0.8545], ["O", 0.3617, 0.193, 0.6417], ["O", 0.8995, 0.7671, 0.7446]]}, "structure_after_r2scan": {"lattice_angstrom": [[9.567, 5.524, 0.0], [-9.567, 5.524, 0.0], [0.0, 0.0, 46.647]], "sites_fractional": [["Ga", 0.0012, 0.4974, 0.6005], ["Ga", 0.1671, 0.8367, 0.6032], ["Ga", 0.9976, 0.0002, 0.6015], ["Ga", 0.1666, 0.3357, 0.5997], ["Ga", 0.3333, 0.6729, 0.6036], ["Ga", 0.3354, 0.1707, 0.6038], ["Ga", 0.4937, 0.5016, 0.6047], ["Ga", 0.6658, 0.8369, 0.6002], ["Ga", 0.4996, 0.0028, 0.6013], ["Ga", 0.6613, 0.3312, 0.6005], ["Ga", 0.835, 0.6679, 0.5998], ["Ga", 0.8319, 0.1672, 0.5974], ["N", 0.1643, 0.6689, 0.5887], ["N", 0.331, 0.0024, 0.5883], ["N", 0.1666, 0.1676, 0.5887], ["N", 0.3316, 0.5056, 0.5883], ["N", 0.4995, 0.8359, 0.5875], ["N", 0.4986, 0.339, 0.5881], ["N", 0.6647, 0.6669, 0.5893], ["N", 0.8331, 0.0003, 0.5866], ["N", 0.6649, 0.1677, 0.5868], ["N", 0.8327, 0.4979, 0.5877], ["N", 0.0019, 0.8352, 0.5875], ["N", 0.0009, 0.334, 0.5859], ["Ga", 0.1669, 0.6677, 0.5466], ["Ga", 0.3325, 0.0004, 0.5465], ["Ga", 0.1672, 0.1665, 0.5464], ["Ga", 0.3339, 0.5017, 0.5464], ["Ga", 0.4993, 0.8336, 0.546], ["Ga", 0.4991, 0.3343, 0.5465], ["Ga", 0.6654, 0.6658, 0.5465], ["Ga", 0.8336, 0.9994, 0.5452], ["Ga", 0.6655, 0.1665, 0.5453], ["Ga", 0.8333, 0.4993, 0.5458], ["Ga", 0.0013, 0.8339, 0.5459], ["Ga", 0.0009, 0.3341, 0.5448], ["N", 0.0, 0.5, 0.5321], ["N", 0.1667, 0.8333, 0.5321], ["N", 0.0, 0.0, 0.5321], ["N", 0.1667, 0.3333, 0.5321], ["N", 0.3333, 0.6667, 0.5321], ["N", 0.3333, 0.1667, 0.5321], ["N", 0.5, 0.5, 0.5321], ["N", 0.6667, 0.8333, 0.5321], ["N", 0.5, 0.0, 0.5321], ["N", 0.6667, 0.3333, 0.5321], ["N", 0.8333, 0.6667, 0.5321], ["N", 0.8333, 0.1667, 0.5321], ["Ga", 0.0, 0.5, 0.4901], ["Ga", 0.1667, 0.8333, 0.4901], ["Ga", 0.0, 0.0, 0.4901], ["Ga", 0.1667, 0.3333, 0.4901], ["Ga", 0.3333, 0.6667, 0.4901], ["Ga", 0.3333, 0.1667, 0.4901], ["Ga", 0.5, 0.5, 0.4901], ["Ga", 0.6667, 0.8333, 0.4901], ["Ga", 0.5, 0.0, 0.4901], ["Ga", 0.6667, 0.3333, 0.4901], ["Ga", 0.8333, 0.6667, 0.4901], ["Ga", 0.8333, 0.1667, 0.4901], ["N", 0.1667, 0.6667, 0.4764], ["N", 0.3333, 1.0, 0.4764], ["N", 0.1667, 0.1667, 0.4764], ["N", 0.3333, 0.5, 0.4764], ["N", 0.5, 0.8333, 0.4764], ["N", 0.5, 0.3333, 0.4764], ["N", 0.6667, 0.6667, 0.4764], ["N", 0.8333, 1.0, 0.4764], ["N", 0.6667, 0.1667, 0.4764], ["N", 0.8333, 0.5, 0.4764], ["N", 0.0, 0.8333, 0.4764], ["N", 1.0, 0.3333, 0.4764], ["Ga", 0.1667, 0.6667, 0.4345], ["Ga", 0.3333, 1.0, 0.4345], ["Ga", 0.1667, 0.1667, 0.4345], ["Ga", 0.3333, 0.5, 0.4345], ["Ga", 0.5, 0.8333, 0.4345], ["Ga", 0.5, 0.3333, 0.4345], ["Ga", 0.6667, 0.6667, 0.4345], ["Ga", 0.8333, 1.0, 0.4345], ["Ga", 0.6667, 0.1667, 0.4345], ["Ga", 0.8333, 0.5, 0.4345], ["Ga", 0.0, 0.8333, 0.4345], ["Ga", 1.0, 0.3333, 0.4345], ["N", 0.0, 0.5, 0.4207], ["N", 0.1667, 0.8333, 0.4207], ["N", 0.0, 0.0, 0.4207], ["N", 0.1667, 0.3333, 0.4207], ["N", 0.3333, 0.6667, 0.4207], ["N", 0.3333, 0.1667, 0.4207], ["N", 0.5, 0.5, 0.4207], ["N", 0.6667, 0.8333, 0.4207], ["N", 0.5, 0.0, 0.4207], ["N", 0.6667, 0.3333, 0.4207], ["N", 0.8333, 0.6667, 0.4207], ["N", 0.8333, 0.1667, 0.4207], ["Ga", 0.0, 0.5, 0.3788], ["Ga", 0.1667, 0.8333, 0.3788], ["Ga", 0.0, 0.0, 0.3788], ["Ga", 0.1667, 0.3333, 0.3788], ["Ga", 0.3333, 0.6667, 0.3788], ["Ga", 0.3333, 0.1667, 0.3788], ["Ga", 0.5, 0.5, 0.3788], ["Ga", 0.6667, 0.8333, 0.3788], ["Ga", 0.5, 0.0, 0.3788], ["Ga", 0.6667, 0.3333, 0.3788], ["Ga", 0.8333, 0.6667, 0.3788], ["Ga", 0.8333, 0.1667, 0.3788], ["N", 0.1667, 0.6667, 0.3651], ["N", 0.3333, 1.0, 0.3651], ["N", 0.1667, 0.1667, 0.3651], ["N", 0.3333, 0.5, 0.3651], ["N", 0.5, 0.8333, 0.3651], ["N", 0.5, 0.3333, 0.3651], ["N", 0.6667, 0.6667, 0.3651], ["N", 0.8333, 1.0, 0.3651], ["N", 0.6667, 0.1667, 0.3651], ["N", 0.8333, 0.5, 0.3651], ["N", 0.0, 0.8333, 0.3651], ["N", 1.0, 0.3333, 0.3651], ["H", 0.3333, 1.0, 0.3432], ["H", 0.1667, 0.1667, 0.3432], ["H", 0.3333, 0.5, 0.3432], ["H", 0.5, 0.8333, 0.3432], ["H", 0.6667, 0.6667, 0.3432], ["H", 0.6667, 0.1667, 0.3432], ["H", 0.8333, 0.5, 0.3432], ["H", 0.0, 0.8333, 0.3432], ["H", 1.0, 0.3333, 0.3432], ["Ga", 0.0012, 0.4969, 0.9997], ["Ga", 0.1693, 0.8334, 0.9994], ["Ga", 0.0041, 0.998, 0.0014], ["Ga", 0.1652, 0.325, 0.9988], ["Ga", 0.3301, 0.6679, 0.0016], ["Ga", 0.339, 0.167, 0.9988], ["Ga", 0.5001, 0.4999, 0.0013], ["Ga", 0.6658, 0.8323, 0.0023], ["Ga", 0.5002, 0.999, 0.9989], ["Ga", 0.6739, 0.3334, 0.9995], ["Ga", 0.8289, 0.661, 0.9998], ["Ga", 0.8342, 0.1646, 0.0005], ["N", 0.1644, 0.6658, 0.014], ["N", 0.335, 0.0006, 0.0135], ["N", 0.1721, 0.1642, 0.0142], ["N", 0.3296, 0.4974, 0.0131], ["N", 0.499, 0.8339, 0.0145], ["N", 0.5059, 0.3354, 0.0133], ["N", 0.6662, 0.6653, 0.0145], ["N", 0.8349, 0.9982, 0.0139], ["N", 0.6679, 0.1634, 0.0137], ["N", 0.8361, 0.5002, 0.0139], ["N", 0.9984, 0.8273, 0.0127], ["N", 0.0022, 0.3288, 0.0137], ["Ga", 0.1658, 0.6666, 0.0557], ["Ga", 0.3338, 0.0005, 0.0552], ["Ga", 0.1682, 0.167, 0.0556], ["Ga", 0.3321, 0.4992, 0.0554], ["Ga", 0.4996, 0.8342, 0.0559], ["Ga", 0.5009, 0.3332, 0.0553], ["Ga", 0.6669, 0.6663, 0.0561], ["Ga", 0.8337, 0.0004, 0.0558], ["Ga", 0.6665, 0.1659, 0.0554], ["Ga", 0.8337, 0.5, 0.0554], ["Ga", 0.9999, 0.8319, 0.0552], ["Ga", 0.0007, 0.3328, 0.0554], ["N", 0.0, 0.5, 0.0694], ["N", 0.1667, 0.8333, 0.0694], ["N", 0.0, 0.0, 0.0694], ["N", 0.1667, 0.3333, 0.0694], ["N", 0.3333, 0.6667, 0.0694], ["N", 0.3333, 0.1667, 0.0694], ["N", 0.5, 0.5, 0.0694], ["N", 0.6667, 0.8333, 0.0694], ["N", 0.5, 0.0, 0.0694], ["N", 0.6667, 0.3333, 0.0694], ["N", 0.8333, 0.6667, 0.0694], ["N", 0.8333, 0.1667, 0.0694], ["Ga", 0.0, 0.5, 0.1114], ["Ga", 0.1667, 0.8333, 0.1114], ["Ga", 0.0, 0.0, 0.1114], ["Ga", 0.1667, 0.3333, 0.1114], ["Ga", 0.3333, 0.6667, 0.1114], ["Ga", 0.3333, 0.1667, 0.1114], ["Ga", 0.5, 0.5, 0.1114], ["Ga", 0.6667, 0.8333, 0.1114], ["Ga", 0.5, 0.0, 0.1114], ["Ga", 0.6667, 0.3333, 0.1114], ["Ga", 0.8333, 0.6667, 0.1114], ["Ga", 0.8333, 0.1667, 0.1114], ["N", 0.1667, 0.6667, 0.1251], ["N", 0.3333, 1.0, 0.1251], ["N", 0.1667, 0.1667, 0.1251], ["N", 0.3333, 0.5, 0.1251], ["N", 0.5, 0.8333, 0.1251], ["N", 0.5, 0.3333, 0.1251], ["N", 0.6667, 0.6667, 0.1251], ["N", 0.8333, 1.0, 0.1251], ["N", 0.6667, 0.1667, 0.1251], ["N", 0.8333, 0.5, 0.1251], ["N", 0.0, 0.8333, 0.1251], ["N", 1.0, 0.3333, 0.1251], ["Ga", 0.1667, 0.6667, 0.167], ["Ga", 0.3333, 1.0, 0.167], ["Ga", 0.1667, 0.1667, 0.167], ["Ga", 0.3333, 0.5, 0.167], ["Ga", 0.5, 0.8333, 0.167], ["Ga", 0.5, 0.3333, 0.167], ["Ga", 0.6667, 0.6667, 0.167], ["Ga", 0.8333, 1.0, 0.167], ["Ga", 0.6667, 0.1667, 0.167], ["Ga", 0.8333, 0.5, 0.167], ["Ga", 0.0, 0.8333, 0.167], ["Ga", 1.0, 0.3333, 0.167], ["N", 0.0, 0.5, 0.1808], ["N", 0.1667, 0.8333, 0.1808], ["N", 0.0, 0.0, 0.1808], ["N", 0.1667, 0.3333, 0.1808], ["N", 0.3333, 0.6667, 0.1808], ["N", 0.3333, 0.1667, 0.1808], ["N", 0.5, 0.5, 0.1808], ["N", 0.6667, 0.8333, 0.1808], ["N", 0.5, 0.0, 0.1808], ["N", 0.6667, 0.3333, 0.1808], ["N", 0.8333, 0.6667, 0.1808], ["N", 0.8333, 0.1667, 0.1808], ["Ga", 0.0, 0.5, 0.2227], ["Ga", 0.1667, 0.8333, 0.2227], ["Ga", 0.0, 0.0, 0.2227], ["Ga", 0.1667, 0.3333, 0.2227], ["Ga", 0.3333, 0.6667, 0.2227], ["Ga", 0.3333, 0.1667, 0.2227], ["Ga", 0.5, 0.5, 0.2227], ["Ga", 0.6667, 0.8333, 0.2227], ["Ga", 0.5, 0.0, 0.2227], ["Ga", 0.6667, 0.3333, 0.2227], ["Ga", 0.8333, 0.6667, 0.2227], ["Ga", 0.8333, 0.1667, 0.2227], ["N", 0.1667, 0.6667, 0.2364], ["N", 0.3333, 1.0, 0.2364], ["N", 0.1667, 0.1667, 0.2364], ["N", 0.3333, 0.5, 0.2364], ["N", 0.5, 0.8333, 0.2364], ["N", 0.5, 0.3333, 0.2364], ["N", 0.6667, 0.6667, 0.2364], ["N", 0.8333, 1.0, 0.2364], ["N", 0.6667, 0.1667, 0.2364], ["N", 0.8333, 0.5, 0.2364], ["N", 0.0, 0.8333, 0.2364], ["N", 1.0, 0.3333, 0.2364], ["H", 0.3333, 1.0, 0.2583], ["H", 0.1667, 0.1667, 0.2583], ["H", 0.3333, 0.5, 0.2583], ["H", 0.5, 0.8333, 0.2583], ["H", 0.6667, 0.6667, 0.2583], ["H", 0.6667, 0.1667, 0.2583], ["H", 0.8333, 0.5, 0.2583], ["H", 0.0, 0.8333, 0.2583], ["H", 1.0, 0.3333, 0.2583], ["O", 0.1059, 0.646, 0.8054], ["Hf", 0.0708, 0.1633, 0.8232], ["O", 0.83, 0.4931, 0.9139], ["O", 0.6892, 0.7845, 0.7804], ["Nb", 0.484, 0.6808, 0.9422], ["O", 0.8501, 0.7084, 0.8995], ["O", 0.4846, 0.4955, 0.8636], ["Hf", 0.9845, 0.1062, 0.7205], ["O", 0.4924, 0.0222, 0.6399], ["O", 0.4931, 0.8637, 0.749], ["O", 0.0216, 0.2969, 0.8024], ["O", 0.2236, 0.8033, 0.7072], ["Hf", 0.9121, 0.883, 0.7795], ["O", 0.1978, 0.8474, 0.9605], ["Nb", 0.1718, 0.4423, 0.8881], ["O", 0.0301, 0.5335, 0.7415], ["O", 0.9233, 0.2243, 0.7434], ["Hf", 0.7469, 0.6139, 0.7149], ["O", 0.2765, 0.2546, 0.8954], ["O", 0.9257, 0.3911, 0.6905], ["O", 0.8705, 0.4023, 0.792], ["O", 0.706, 0.2029, 0.9123], ["Hf", 0.1204, 0.8361, 0.8176], ["Nb", 0.4018, 0.3061, 0.8639], ["O", 0.4988, 0.1992, 0.8588], ["O", 0.1012, 0.2578, 0.6915], ["O", 0.0481, 0.4953, 0.9013], ["Hf", 0.8084, 0.3241, 0.7297], ["O", 0.6642, 0.3351, 0.6402], ["O", 0.9352, 0.5135, 0.8534], ["O", 0.3343, 0.7185, 0.6411], ["Hf", 0.8856, 0.3509, 0.9308], ["O", 0.4012, 0.0505, 0.691], ["O", 0.1161, 0.82, 0.7688], ["O", 0.9776, 0.0625, 0.8564], ["Nb", 0.6155, 0.7957, 0.7467], ["O", 0.3792, 0.201, 0.9599], ["O", 0.0054, 0.0004, 0.9623], ["O", 0.6507, 0.213, 0.7035], ["O", 0.6748, 0.161, 0.7557], ["Hf", 0.8825, 0.8773, 0.8737], ["O", 0.243, 0.5372, 0.6916], ["O", 0.8788, 0.9744, 0.9106], ["O", 0.299, 0.601, 0.8667], ["O", 0.2796, 0.251, 0.8338], ["O", 0.9776, 0.9709, 0.6401], ["Hf", 0.9868, 0.6413, 0.8861], ["Hf", 0.3601, 0.8765, 0.6646], ["O", 0.8503, 0.1589, 0.9597], ["Hf", 0.3116, 0.4148, 0.6725], ["O", 0.4556, 0.5066, 0.6429], ["Hf", 0.548, 0.181, 0.9341], ["Hf", 0.5091, 0.7119, 0.8754], ["O", 0.779, 0.9346, 0.7292], ["O", 0.8517, 0.1795, 0.6367], ["O", 0.4567, 0.7875, 0.9127], ["O", 0.3381, 0.6942, 0.9616], ["Nb", 0.7106, 0.9017, 0.6769], ["O", 0.6974, 0.7948, 0.8583], ["Hf", 0.1756, 0.9374, 0.7337], ["Hf", 0.0009, 0.8462, 0.6652], ["O", 0.7862, 0.7795, 0.6845], ["Nb", 0.9641, 0.109, 0.9384], ["O", 0.9868, 0.4621, 0.6406], ["Hf", 0.1101, 0.5959, 0.7041], ["Hf", 0.5115, 0.038, 0.7273], ["O", 0.1665, 0.2792, 0.9597], ["Hf", 0.8206, 0.1822, 0.7864], ["Nb", 0.7089, 0.5636, 0.9249], ["O", 0.4943, 0.0063, 0.9594], ["O", 0.0608, 0.0335, 0.7511], ["O", 0.513, 0.8993, 0.8603], ["O", 0.5809, 0.6346, 0.7259], ["O", 0.8532, 0.0883, 0.6845], ["O", 0.0704, 0.9719, 0.6995], ["O", 0.3207, 0.4965, 0.9177], ["O", 0.9055, 0.7207, 0.8023], ["O", 0.671, 0.8685, 0.6396], ["Hf", 0.9389, 0.6068, 0.7713], ["O", 0.3329, 0.9477, 0.8241], ["O", 0.9486, 0.6488, 0.6907], ["O", 0.9986, 0.4721, 0.9618], ["O", 0.6008, 0.6585, 0.9114], ["O", 0.6589, 0.1121, 0.8165], ["O", 0.0826, 0.9919, 0.8078], ["O", 0.6765, 0.4539, 0.6874], ["O", 0.5447, 0.8906, 0.6914], ["Nb", 0.5069, 0.041, 0.8414], ["O", 0.1759, 0.7578, 0.9047], ["O", 0.8654, 0.6617, 0.6388], ["O", 0.6338, 0.8062, 0.9633], ["O", 0.881, 0.0415, 0.7953], ["O", 0.1497, 0.3388, 0.6402], ["O", 0.7, 0.3195, 0.9611], ["O", 0.3969, 0.3266, 0.694], ["O", 0.5448, 0.3757, 0.9181], ["O", 0.0248, 0.2712, 0.9141], ["O", 0.3824, 0.0217, 0.9122], ["Hf", 0.4968, 0.2455, 0.6731], ["O", 0.1713, 0.8518, 0.6447], ["Nb", 0.3151, 0.8547, 0.9314], ["Nb", 0.9827, 0.2867, 0.6626], ["Hf", 0.0205, 0.4617, 0.8232], ["O", 0.7695, 0.4755, 0.7433], ["O", 0.4756, 0.5086, 0.9611], ["O", 0.029, 0.8108, 0.8576], ["O", 0.776, 0.6266, 0.9607], ["Hf", 0.8325, 0.491, 0.6598], ["O", 0.3652, 0.0561, 0.7465], ["Hf", 0.3405, 0.3326, 0.9362], ["O", 0.0929, 0.3507, 0.8531], ["O", 0.3585, 0.2018, 0.6421], ["O", 0.8811, 0.739, 0.7459]]}, "definitions": "The barrier for holes is the channel's valence edge less the insulator's, and that for electrons is the insulator's conduction edge less the channel's. By our own rule, the glass's valence edge passes over one filled level for every 20 anions, which in oxides usually puts it 0.2 to 0.7 eV under the highest, and with nitrogen can put it further. Its conduction edge passes over up to as many empty levels that are spread over fewer than ten atoms.", "run_times": ["r²SCAN and HSE06 on the channel's crystal (4 atoms): 11 s on 16 vCPUs (Intel Xeon).", "melt, quench and vibrations of the glass with PET-MAD, 6 runs (104 atoms): 2,087 to 2,902 s each on 4 vCPUs (AMD EPYC).", "r²SCAN relaxation of the glass in the DFT code, 6 runs (104 atoms): 132 to 905 s each on 16 vCPUs (AMD EPYC, Intel Xeon).", "levels of the glass in the DFT code, once with HSE06 and twice with dielectric-dependent PBE0, 6 runs (104 atoms): 396 to 592 s each on 16 vCPUs (AMD EPYC, Intel Xeon).", "melt and quench of the insulator on the channel with PET-MAD, 10 runs (281 atoms): 957 to 2,094 s each on 16 vCPUs (AMD EPYC).", "r²SCAN relaxation of the stack in the DFT code, 10 runs (371 atoms): 484 to 1,614 s each on 16 vCPUs (Intel Xeon)."]}